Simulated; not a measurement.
{"formula": "AgScSe2", "space_group": "P2_12_12_1", "property": "spin–orbit splittings at the band edges", "method": {"name": "r²SCAN with spin–orbit coupling", "program": "dft", "known_error": "In our tests on 11 semiconductors with no atom heavier than tellurium, r²SCAN's split-off energies were typically 5% under the measured ones (in Carrier and Wei, arXiv:cond-mat/0403409), while its gaps are usually too narrow, and its spin splittings have had only one test against measurement (Sakano et al., arXiv:1205.3005)."}, "notes": ["The bands, and so the gap, were made self-consistent with spin–orbit coupling, with no atom moved.", "The remaining notes are on the crystal's structure and ground state.", "A real form can lie above another if it is made at high pressure or temperature. DFT can also misrank two forms, as r²SCAN puts rutile above anatase, and hcp Co above bcc.", "r²SCAN puts Cu's and Ag's filled d levels too high, so such a compound's gap is typically 0.6 to 1.1 eV too narrow, and can close."], "caution": "The crystal's structure or ground state is in some doubt; see the notes after the results.", "values": {"r²SCAN_gap_without_the_coupling_eV": 1.08, "r²SCAN_gap_with_the_coupling_eV": 1.08, "valence_top_at": "Γ", "conduction_bottom_at": "Γ", "valence_spin_splitting_meV": 0, "valence_spin_splitting_coefficient_α_eV_Å": 0.09, "conduction_spin_splitting_meV": 0, "conduction_spin_splitting_coefficient_α_eV_Å": "under 0.05"}, "structure": {"cell": {"a": 3.988, "b": 6.775, "c": 13.224}, "sites": [["Ag", "4a", 0.0245, 0.2133, 0.3811], ["Sc", "4a", 0.2254, 0.7196, 0.3698], ["Se", "4a", 0.224, 0.5765, 0.7252], ["Se", "4a", 0.2303, 0.9709, 0.531]], "relaxed_in": "r²SCAN", "starting_structure": "a calculated one from the Materials Project"}, "ground_state": {"method": "r²SCAN", "program": "dft", "energy_above_hull_meV_per_atom": 18, "magnetic_order": "none"}, "notes_on_the_results": {"notes": ["Without the coupling, neither edge is a threefold level that lies clear of the other bands, so no split-off energy is given.", "Spins at the valence edge: the band's two branches lie within 1 meV of each other. Near Γ they part by 2αk, with a linear coefficient α of 0.09 eV Å across [0 1 0] and next to nothing along it. The spins point towards the point or away from it, in a radial pattern, one way where k lies along [0 0 1] and the other way where it lies across that. Their component along any one axis makes up at most 57% of their squared length, with each direction of k weighted by its splitting squared. By the same measure, Rashba's pattern makes up 0%.", "Spins at the conduction edge: the band's two branches lie within 1 meV of each other. Near Γ they have no splitting that is linear in k, or one with a coefficient under 0.05 eV Å.", "The remaining notes are on the crystal's structure and ground state.", "Another structure of this formula, one from the Materials Project in space group P-3m1, lies 18 meV per atom below the crystal."]}, "run_times": {"this_property": ["r²SCAN+SOC single point with band energies (16 atoms, 24 k-points, with a search for the band edges over many further k-points): 2.9 min on 16 vCPUs (Intel Xeon)."]}}